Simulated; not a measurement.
{"formula": "Ba3Ag2PuO9", "space_group": "P-3m1", "property": "Bader charges", "method": {"name": "r²SCAN, with Bader's analysis of the density", "program": "our DFT code", "known_error": "In our tests on over 100 crystals, our DFT code's and VASP's mean charges of an element differed by 0.01 e in the median, and by about 0.3 e at most, in perchlorates, where our DFT code's match a calculation with all the electrons."}, "notes": ["A Bader charge is not an oxidation state: in a salt it's usually smaller, and in an alloy it also counts how the atoms share the space.", "Our own script averages the atoms' charges, and gives any maximum of the density on a bond between two like atoms of a non-metal or metalloid to those atoms.", "Electrons between the atoms, as in an electride, count as an atom's unless the density has a maximum there.", "The values leave out spin–orbit coupling.", "The remaining notes are on the crystal's structure and ground state.", "A partly filled 5f shell has several states in r²SCAN, and a calculation can end in one that is up to 0.1 eV per atom above the lowest, with another gap and another ranking of the magnetic orders.", "r²SCAN puts the filled 5f levels of plutonium too high and the empty ones too low, which can close a gap.", "Without a U, r²SCAN can turn an insulating oxide or halide with moments into a metal.", "r²SCAN can give a metal moments that are too large, or that the real one lacks, and can choose the wrong order."], "caution": "The crystal's structure or ground state is in some doubt; see the notes after the results.", "values": {"mean_charges_e": {"Ag": 1.11, "Ba": 1.62, "Pu": 2.65, "O": -1.08}, "mean_basin_volumes_Å3": {"Ag": 12.9, "Ba": 23.2, "Pu": 12.6, "O": 13.2}}, "structure": {"cell": {"a": 5.952, "c": 7.408}, "sites": [["Ag", "2d", "1/3", "2/3", 0.1642], ["Ba", "1a", 0, 0, 0], ["Ba", "2d", "1/3", "2/3", 0.7011], ["Pu", "1b", 0, 0, 0.5], ["O", "3e", 0.5, 0, 0], ["O", "6i", 0.158, 0.842, 0.3434]], "relaxed_in": "r²SCAN", "starting_structure": "a calculated one from the Alexandria database"}, "ground_state": {"method": "r²SCAN", "program": "our DFT code", "energy_above_hull_meV_per_atom": 27, "magnetic_order": "antiferromagnetic"}, "notes_on_the_results": {"notes": ["The remaining notes are on the crystal's structure and ground state.", "The ground state's moments on plutonium are the spins alone, without the orbital moments that spin–orbit coupling brings. The real moments on plutonium, and their order, may be quite different, or they may vanish."]}, "run_times": {"this_property": ["Our DFT code, r²SCAN single point with Bader charges (30 atoms, 288 k-points, spin-polarised): 3.7 min on 16 vCPUs (Intel Xeon)."]}}